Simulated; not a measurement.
{"formula": "NiAu6Zn5", "space_group": "Immm", "property": "orbital make-up of the electronic states", "method": {"name": "r²SCAN, with Löwdin's projections of the states", "program": "our DFT code", "known_error": "In our tests on 61 crystals, our DFT code and VASP agreed within 0.05 eV on a centre and 1 point on a share nine times in ten, but another choice of orbitals often changes a share by 10 to 60% of itself, and typically moves a centre by 0.1 eV, or by 0.3 for an early metal's d and 0.7 for a metal's p."}, "notes": ["Our DFT code projects the states on free atoms' orbitals, made orthogonal by Löwdin's method, and our own script averages over energy, so counts and shares are approximate.", "A shell's centre is the mean energy of the middle 80% of its filled states, over all its element's atoms, and its marks are the means around their 10% and 90% points. Its count includes its share of the bonds, so a formally empty shell has one too.", "In our tests against measurement (in arXiv:1505.05245 and arXiv:2007.11150), r²SCAN put the d states of Zn and Cd 1.6 to 3.2 eV too high.", "Energies are from the Fermi level, and states are counted down to −12 eV, or −17 for Zn 3d. A shell may have gaps between its marks, so its centre is a mean and needn't be a level. Weight in a distant band can pull a mark far out, and the centre too.", "Densities of states are of both spins, and are converged to about 5%, except beside narrow peaks and in dips. Those at the Fermi level are averaged over about 0.1 eV, so beside a steep edge they take in its tail.", "These states are calculated without spin–orbit coupling, which would split Au 5d."], "caution": "Some of these results are doubtful; see the notes after them.", "structure": {"cell": {"a": 4.35, "b": 6.447, "c": 13.078}, "sites": [["Ni", "2a", 0, 0, 0], ["Au", "4h", 0, 0.2534, 0.5], ["Au", "8l", 0, 0.2476, 0.1653], ["Zn", "2d", 0.5, 0, 0.5], ["Zn", "4i", 0, 0, 0.3337], ["Zn", "4j", 0.5, 0, 0.1648]], "relaxed_in": "r²SCAN", "starting_structure": "a calculated one from the Alexandria database"}, "values": {"filled_shells": {"Ni 3d": {"electrons_per_atom": 9.0, "centre_eV": -1.07, "lower_mark_eV": -2.9, "upper_mark_eV": -0.5}, "Au 5d": {"electrons_per_atom": 9.8, "centre_eV": -5.08, "lower_mark_eV": -7.1, "upper_mark_eV": -3.5}, "Zn 3d": {"electrons_per_atom": 10.0, "centre_eV": -7.9, "lower_mark_eV": -8.3, "upper_mark_eV": -6.7}}, "states_at_the_fermi_level_per_eV_per_atom": 0.34, "mean_states_per_eV_per_atom_in_ranges_from_the_fermi_level": {"−1.5 to 0 eV": 0.68, "−0.3 to 0 eV": 0.34, "0 to 0.3 eV": 0.33, "0 to 1.5 eV": 0.25}, "shares_at_the_fermi_level_percent": {"Ni 3d": 25, "Au 5d": 11, "Zn 3d": 1, "the rest": 64}, "states_at_the_fermi_level_per_eV_per_atom_of_its_element": {"Ni 3d": 1.01, "Au 5d": 0.074, "Zn 3d": 0.006}}, "ground_state": {"method": "r²SCAN", "program": "our DFT code", "energy_above_hull_meV_per_atom": 32, "magnetic_order": "none"}, "notes_on_the_results": {"notes": ["Within 1.5 eV of the Fermi level the density of states, per eV and atom and averaged over about 0.1 eV, is highest (1.32) at −1.00 eV. It stays above half of that from −1.28 to −0.68 eV. Within 1.5 eV of the Fermi level it is lowest (0.20) at +1.45 eV.", "The rest of the states lies in shells that aren't named, such as most elements' outer s, or in no orbital, as between the atoms. At the Fermi level it is so large that the named shells are a poor description. Most metals' empty p shells aren't projected on, so their neighbours' counts and shares take in part of that weight."]}, "run_times": {"this_property": ["Our DFT code, r²SCAN single point with density of states (12 atoms, 9×9×9 k-mesh, 16×16×16 k-mesh for the density of states): 64 s on 16 vCPUs (AMD EPYC)."]}}